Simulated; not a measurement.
{"formula": "Zr3Pd3Zn2Al", "space_group": "Amm2", "property": "Bader charges", "method": {"name": "r²SCAN, with Bader's analysis of the density", "program": "our DFT code", "known_error": "In our tests on over 100 crystals, our DFT code's and VASP's mean charges of an element differed by 0.01 e in the median, and by about 0.3 e at most, in perchlorates, where our DFT code's match a calculation with all the electrons."}, "notes": ["Sites are numbered by element in the order of the structure's list, and are given only where an element's atoms differ by 0.05 e or more.", "A Bader charge is not an oxidation state: in a salt it's usually smaller, and in an alloy it also counts how the atoms share the space.", "Our own script averages the atoms' charges, and gives any maximum of the density on a bond between two like atoms of a non-metal or metalloid to those atoms.", "Electrons between the atoms, as in an electride, count as an atom's unless the density has a maximum there."], "structure": {"cell": {"a": 3.502, "b": 12.541, "c": 7.125}, "sites": [["Zr", "2a", 0, 0, 0], ["Zr", "4d", 0, 0.2035, 0.4067], ["Pd", "2a", 0, 0, 0.6033], ["Pd", "4e", 0.5, 0.1632, 0.109], ["Zn", "4e", 0.5, 0.1351, 0.7356], ["Al", "2b", 0.5, 0, 0.3496]], "relaxed_in": "r²SCAN", "starting_structure": "a calculated one from the Open Quantum Materials Database"}, "values": {"mean_charges_e": {"Zr": 1.63, "Pd": -1.87, "Zn": -0.24, "Al": 1.19}, "charges_of_unlike_sites_e": {"Pd1": -1.77, "Pd2": -1.92}, "mean_basin_volumes_Å3": {"Zr": 14.5, "Pd": 23.6, "Zn": 15.8, "Al": 10.6}}, "ground_state": {"method": "r²SCAN", "program": "our DFT code", "energy_above_hull_meV_per_atom": 0, "magnetic_order": "none"}, "run_times": {"this_property": ["Our DFT code, r²SCAN single point with Bader charges (9 atoms, 576 k-points): 53 s on 4 vCPUs (AMD EPYC)."]}}